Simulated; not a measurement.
{"formula": "Mo5GeB2", "space_group": "I4/mcm", "property": "electric field gradients and quadrupole couplings", "method": {"name": "r²SCAN", "program": "dft", "known_error": "In our tests on 74 crystals, 83 quadrupole couplings of various elements lay typically 10% from the measured ones, and within 25% four times in five, though small ones can be far off."}, "notes": ["The gradients are for atoms at rest. Vzz is the tensor's principal value of largest size. A coupling is the size of eQVzz/h, for the isotope's tabulated quadrupole moment Q (Stone, IAEA, INDC(NDS)-0833, 2021). A site's number counts its element's sites in the structure's order."], "caution": "Some of these results are doubtful; see the notes after them.", "structure": {"cell": {"a": 6.07, "c": 11.158}, "sites": [["Mo", "4c", 0, 0, 0], ["Mo", "16l", 0.161, 0.661, 0.1369], ["Ge", "4a", 0, 0, 0.25], ["B", "8h", 0.3761, 0.8761, 0]], "relaxed_in": "r²SCAN", "starting_structure": "a calculated one, made by putting other elements into a structure from the Materials Project or the Crystallography Open Database and relaxing it with the learned potential PET-OMat"}, "values": {"sites": {"Mo1": {"Vzz_1e21_V_per_m2": 5.35, "asymmetry": 0.0, "isotope": "95Mo", "quadrupole_coupling_size_MHz": 2.84, "highest_NQR_line_MHz": 0.853}, "Mo2": {"Vzz_1e21_V_per_m2": -4.44, "asymmetry": 0.29, "isotope": "95Mo", "quadrupole_coupling_size_MHz": 2.36, "highest_NQR_line_MHz": 0.698}, "Ge": {"Vzz_1e21_V_per_m2": 4.16, "asymmetry": 0.0, "isotope": "73Ge", "quadrupole_coupling_size_MHz": 19.7, "highest_NQR_line_MHz": 3.29}, "B": {"Vzz_1e21_V_per_m2": 0.62, "asymmetry": 0.18, "Vzz_axis": "at right angles to c (towards a neighbouring B)", "isotope": "11B", "quadrupole_coupling_size_MHz": 0.606, "highest_NQR_line_MHz": 0.304}}}, "ground_state": {"method": "r²SCAN", "program": "dft", "energy_above_hull_meV_per_atom": 27, "magnetic_order": "none"}, "notes_on_the_results": {"notes": ["By Löwdin's projections, B's p orbital along the axis of Vzz holds 0.79 electrons, and the two across it 0.91 each on average. These counts move charge from anions to cations, so they compare only between sites with like neighbours, and to about 0.03 electron. In our tests an imbalance of under 0.2 electron followed the gradient poorly.", "At Mo1, Mo2 and Ge, a coarser mesh of k-points may change the gradient by up to a quarter, or by 0.04 × 10²¹ V/m² where it is small."]}, "run_times": {"this_property": ["r²SCAN single point with electric field gradients (16 atoms, 972 k-points): 11 s on 16 vCPUs (AMD EPYC).", "r²SCAN single point with electric field gradients (16 atoms, 432 k-points): 24 s on 4 vCPUs (AMD EPYC).", "r²SCAN single point (16 atoms, 432 k-points): 31 s on 4 vCPUs (AMD EPYC).", "Together these used 6.6 vCPU-minutes."]}}